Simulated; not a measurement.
{"formula": "EuTe", "space_group": "Fm-3m", "property": "a first look at the mean thermal expansion and, from orthorhombic up, each axis's", "method": {"name": "quasi-harmonic phonons in a learned potential, starting from the crystal as relaxed in r²SCAN+rVV10", "program": "the learned potential PET-OMat", "settings": {"potential": "PET-OMat"}, "run_in": "PET-OMat", "by_quantity": ["bulk modulus: PET-OMat, Reuss's bound at 300 K, on a structure that the potential relaxed and DFT didn't", "Grüneisen parameter, linear thermal expansion: PET-OMat, quasi-harmonic to first order, on a structure that the potential relaxed and DFT didn't, at 300 K", "heat capacity: PET-OMat, quasi-harmonic to first order, at constant pressure, on a structure that the potential relaxed and DFT didn't, at 300 K"], "in_general": "The potential, not DFT, relaxes the crystal, whose phonons are calculated with it pulled and pushed. Grüneisen's relation gives the expansion, at the volume of 0 K. A potential's phonons can change erratically with strain. Which axis expands most is often wrong. The potential gives the forces and stresses. Our own scripts relax the crystal and take its compliance and force constants by finite differences, phonopy interpolates those, and the scripts sum over the modes.", "caveats": ["The ground state's runs didn't search the filling of the open d or f shell, so a state of lower energy, perhaps with a gap, may have been missed.", "This first-order formula was chosen here over the full quasi-harmonic one because it matched measured expansions better, and this crystal may have been among those compared."]}, "notes": ["Thermal expansion, quasi-harmonic to first order, in the learned potential PET-OMat, which learned PBE. The potential itself relaxed the crystal, to 35.19 Å³ per atom, and every value here is for that structure, which DFT didn't relax. The phonons are on a dense mesh, with the crystal pulled and pushed a little. It leaves out electrons, spins, defects, melting and other changes of phase, and any anharmonicity beyond the modes' shift with strain. PET-OMat takes no spins as input, and learned mostly from parallel ones."], "structure": {"cell": {"a": 6.507}, "sites": [["Eu", "4a", 0, 0, 0], ["Te", "4b", 0.5, 0.5, 0.5]], "relaxed_in": "r²SCAN+rVV10", "starting_structure": "a measured one from the Crystallography Open Database"}, "values": {"mean_linear_thermal_expansion_at_300_K_by_a_learned_potential_in_10⁻⁶/K": 18.0, "mean_linear_thermal_expansion_from_300_to_1000_K_by_a_learned_potential_in_10⁻⁶/K": null, "mean_Grüneisen_parameter_at_300_K_by_a_learned_potential": 1.58, "thermal_pressure_coefficient_at_300_K_by_a_learned_potential_in_MPa/K": 1.83, "Reuss_bulk_modulus_at_300_K_by_a_learned_potential_in_GPa": "32.3 (and 34.3 at 0 K without vibrations)", "heat_capacity_at_constant_pressure_at_300_K_by_a_learned_potential_in_J/(K·mol_of_atoms)": 25.2, "thermal_expansion_along_a_at_300_K_by_a_learned_potential_in_10⁻⁶/K": 18.0, "thermal_expansion_along_b_at_300_K_by_a_learned_potential_in_10⁻⁶/K": 18.0, "thermal_expansion_along_c_at_300_K_by_a_learned_potential_in_10⁻⁶/K": 18.0}, "notes_on_the_results": {"notes": ["At 300 K the mean linear coefficient is 18.0 × 10⁻⁶/K. The mean coefficient is 15.8 at 100 K, 17.6 at 200 K, 18.1 at 400 K, 18.2 at 500 K and 18.2 at 700 K. By 1000 K its mean length has changed by over 1.7%, beyond which this first-order theory isn't trusted. At face value, and if the crystal stays solid, it gives an average of 18.2 from 300 to 1000 K, which isn't counted as a result. The modes and the stiffness are kept as at 0 K, so a real crystal's coefficient usually rises further when hot.", "At 300 K the coefficient is the mean Grüneisen parameter, 1.58, times the heat capacity, 1.16 J/(K cm³), over three times the bulk modulus, 33.9 GPa by Reuss's bound, all at the volume that zero-point motion gives at 0 K. The first two multiply to the thermal pressure coefficient, by which the pressure rises at fixed volume: 1.83 MPa/K.", "The lowest third of the modes, at 53 cm⁻¹ on average and with 65% of their kinetic energy on Eu, have a Grüneisen parameter of 0.97, and add 3.7 × 10⁻⁶/K to the mean coefficient. For the middle third (90 cm⁻¹, 54% on Te) those are 1.75 and 6.6, and for the highest (110 cm⁻¹, 61% on Te) 2.03 and 7.6.", "Zero-point motion changes the static crystal's volume by +0.36%, and warming to 300 K by a further +1.32%. That takes the bulk modulus from the static crystal's 34.3 GPa to 32.3. The heat capacity at 300 K is 24.6 J/(K·mol of atoms) at constant volume, and 25.2 at constant pressure."]}, "run_times": {"this_calculation": ["The learned potential PET-OMat, relaxation (2 atoms): 7 s on 4 vCPUs (AMD EPYC).", "The learned potential PET-OMat, relaxation, and quasi-harmonic phonons in supercells (2-atom unit cell): 23 s on 4 vCPUs (AMD EPYC).", "Together these used 2.0 vCPU-minutes."]}}